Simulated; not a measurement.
{"material": "Pt₃Si on 6H-SiC(0001)", "family": "contacts to silicon carbide", "design": {"semiconductor": "6H-SiC", "face": "(0001)", "contact": "Pt3Si"}, "name": "Pt₃Si on 6H-SiC(0001)", "semiconductor": "6H-SiC", "semiconductor_face": "(0001)", "contact": "Pt3Si", "contact_structure": "cementite type", "contact_space_group": "Pnma", "spin": "none, so any magnetic order is left out", "terminating_element": null, "segregated_element": null, "method": "Periodic cells of alternating semiconductor and contact, each with two interfaces and its own orientation of the contact, which takes the strain. The learned potential PET-MAD chose each cell's endings and arrangement. Our DFT code then relaxed all but the semiconductor's middle in r²SCAN (PAW, 480 eV). A barrier joins r²SCAN's Fermi level to the bulk's HSE06 band edges through the electrostatic potential in that middle, with spin–orbit coupling in the valence edge. It is the named face's, and the interface energy is the mean of that face's and the opposite one's. The interface energy is against the bulk semiconductor and the strained contact, whose strain energy is the learned potential's, at the chemical potentials given, which are in the middle of any range that is left free, and against the pure element for any added atoms. That with no reservoir has each cell at the potentials that favour it least, of those that the two crystals allow. A relaxation has settled once its forces are under 0.12 eV/Å and the next step promises under 0.03 eV, or once they are under 0.35 eV/Å and two steps have gained under 0.03 eV.", "check_against_measurements": {"summary": "This method failed its comparison with measurements on such contacts. Against 8 published barriers of cleanly laid or reacted contacts on bare 6H-SiC, it was 0.39 eV off (root mean square), and 0.18 eV too high on average. Seven more, on oxygen-covered 3C-SiC, were 0.71 eV too low. Over all 15, the difference between two contacts was 0.51 eV off, which is worse than the 0.41 eV of predicting none, and had the right sign in only 12 of 23 pairs that differ by 0.2 eV or more. Most compounds, and interface energies, are unchecked. The calculated gaps are 0.11 to 0.14 eV under the measured ones in Hara's thesis (Kyoto University). So these values are this method's, and aren't known to be a real contact's.", "properties": {}}, "notes": ["on this polar face the barrier is rough, as the potential's slope in the semiconductor's middle is followed in a straight line to the face", "every interface is clean and at 0 K; the search lets the outer 3 to 4 Å of each crystal mix, which for a reactive metal can take up most or all of the contact, as that may be only 11 Å thick", "the search is short and can miss the lowest arrangement, and the barriers have no image lowering or band bending", "the k-mesh is shifted to leave out the zone's centre, so states at a band's very edge aren't sampled; a negative barrier means that the Fermi level lies in the band, and its size is rough", "VASP supplied the band edges' small steps from the k-mesh to the true extrema, and the spin–orbit shift", "the search could add or remove outer atoms, so the element that meets the contact needn't be the one that usually ends this face"], "caution": "Some of these results are doubtful; see the notes after them.", "electron_barrier_eV": 1.57, "hole_barrier_eV": 1.34, "hse06_band_gap_eV": 2.91, "interface_energy_J_per_m2": 0.35, "interface_energy_with_no_reservoir_J_per_m2": 0.71, "values_are": "means over the cells", "cells_without_a_result": 0, "barrier_standard_error_eV": 0.19, "barrier_standard_error_is": "from the 0.27 eV by which such a contact's cells usually scatter", "chemical_potentials_against_the_elements_eV": {"Si": -0.36, "C": -0.36, "Pt": -0.59}, "cells": [{"contact_face": "(110)", "contact_strains_percent": [-2.3, -3.8], "area_angstrom2": 49.2, "formula": "C48Pt34Si65", "electron_barrier_eV": 1.54, "hole_barrier_eV": 1.37, "interface_energy_J_per_m2": 0.4, "rough_electron_barrier_at_the_opposite_face_eV": 0.84, "k_mesh": [6, 4, 1], "largest_force_eV_per_angstrom": 0.078, "relaxation_settled": true, "thickest_mixed_layer_angstrom": 0.0, "contact_atoms": 45, "contact_atoms_over_3.6_angstrom_from_the_semiconductors": 30, "structure_from_the_learned_potential": {"lattice_angstrom": [[0.0, 5.329, 0.0], [-9.23, 0.0, 0.0], [1.626, -1.827, 35.976]], "species": ["Si", "Pt", "Pt", "Si", "Pt", "Pt", "Pt", "Si", "Pt", "Pt", "Pt", "Pt", "Pt", "Si", "Si", "Si", "Si", "Si", "Si", "C", "C", "C", "C", "C", "C", "Si", "Si", "Si", "Si", "Si", "Si", "C", "C", "C", "C", "C", "C", "Si", "Si", "Si", "Si", "Si", "Si", "C", "C", "C", "C", "C", "C", "Si", "Si", "Si", "Si", "Si", "Si", "C", "C", "C", "C", "C", "C", "Si", "Si", "Si", "Si", "Si", "Si", "C", "C", "C", "C", "C", "C", "Si", "Si", "Si", "Si", "Si", "Si", "C", "C", "C", "C", "C", "C", "Si", "Si", "Si", "Si", "Si", "Si", "C", "C", "C", "C", "C", "C", "Si", "Si", "Si", "Si", "Si", "Si", "C", "C", "C", "C", "C", "C", "Si", "Si", "Si", "Si", "Si", "Si", "Pt", "Pt", "Pt", "Pt", "Pt", "Pt", "Si", "Si", "Si", "Pt", "Pt", "Pt", "Pt", "Pt", "Si", "Pt", "Pt", "Si", "Pt", "Pt", "Pt", "Pt", "Si", "Pt", "Pt", "Si", "Pt", "Pt", "Pt", "Pt", "Si", "Pt"], "cartesian_positions_angstrom": [[-3.62, 4.468, -14.003], [-8.287, 0.846, -13.949], [-1.304, 4.395, -13.538], [-0.739, 2.129, -13.015], [-2.967, 1.514, -13.396], [-5.596, 0.381, -13.402], [-5.38, 3.005, -13.275], [-7.408, 4.187, -12.993], [-3.452, 3.676, -11.307], [-8.912, 3.64, -11.265], [-1.594, 0.505, -11.158], [-7.729, 0.983, -11.111], [-4.584, 1.113, -11.032], [-0.218, 1.834, -9.76], [-4.93, 4.505, -9.744], [-1.567, 4.024, -9.72], [-7.326, 4.415, -9.713], [-2.861, 1.898, -9.731], [-6.205, 2.049, -9.734], [-1.542, 4.407, -7.869], [-4.617, 4.451, -7.881], [-0.014, 1.769, -7.88], [-7.681, 4.445, -7.864], [-3.064, 1.777, -7.856], [-6.162, 1.797, -7.868], [-0.003, 5.317, -7.265], [-3.073, 5.322, -7.259], [-4.612, 2.672, -7.244], [-6.151, 0.016, -7.225], [-7.703, 2.667, -7.237], [-1.538, 2.652, -7.193], [-6.153, 5.335, -5.341], [-7.699, 2.663, -5.348], [-3.076, 5.326, -5.36], [-4.614, 2.667, -5.352], [-0.002, -0.002, -5.363], [-1.538, 2.66, -5.323], [-7.694, 4.442, -4.718], [-0.0, 1.771, -4.711], [-4.614, 4.443, -4.717], [-6.154, 1.781, -4.716], [-1.538, 4.442, -4.716], [-3.079, 1.772, -4.714], [-7.692, 4.441, -2.831], [0.0, 1.776, -2.831], [-4.615, 4.441, -2.831], [-6.153, 1.776, -2.831], [-1.538, 4.441, -2.831], [-3.077, 1.776, -2.831], [0.0, 3.553, -2.204], [-1.538, 0.888, -2.204], [-6.153, 3.553, -2.204], [-7.692, 0.888, -2.204], [-3.077, 3.553, -2.204], [-4.615, 0.888, -2.204], [0.0, 3.553, -0.317], [-1.538, 0.888, -0.317], [-6.153, 3.553, -0.317], [-7.692, 0.888, -0.317], [-3.077, 3.553, -0.317], [-4.615, 0.888, -0.317], [-6.153, 5.329, 0.314], [-7.692, 2.664, 0.314], [-3.077, 5.329, 0.314], [-4.615, 2.664, 0.314], [0.0, 0.0, 0.314], [-1.538, 2.664, 0.314], [-6.153, 5.329, 2.206], [-7.692, 2.664, 2.206], [-3.077, 5.329, 2.206], [-4.615, 2.664, 2.206], [0.0, 0.0, 2.206], [-1.538, 2.664, 2.206], [0.0, 3.553, 2.831], [-1.538, 0.888, 2.831], [-6.153, 3.553, 2.831], [-7.692, 0.888, 2.831], [-3.077, 3.553, 2.831], [-4.615, 0.888, 2.831], [-0.001, 3.556, 4.717], [-1.537, 0.891, 4.718], [-6.151, 3.553, 4.719], [-7.691, 0.887, 4.719], [-3.077, 3.551, 4.719], [-4.617, 0.888, 4.72], [-7.69, 4.437, 5.348], [0.004, 1.781, 5.346], [-4.612, 4.442, 5.352], [-6.157, 1.778, 5.352], [-1.543, 4.444, 5.347], [-3.078, 1.772, 5.35], [-9.224, 1.785, 7.229], [-1.546, 4.446, 7.232], [-7.688, 4.434, 7.233], [-3.079, 1.77, 7.237], [-6.16, 1.782, 7.24], [-4.61, 4.445, 7.242], [-9.227, 5.332, 7.84], [-1.541, 2.666, 7.85], [-4.617, 2.665, 7.863], [-6.154, 5.332, 7.864], [-3.077, 5.33, 7.9], [-7.692, 2.667, 7.902], [-9.224, 5.333, 9.701], [-1.543, 2.664, 9.726], [-4.618, 2.664, 9.743], [-6.152, 5.334, 9.74], [-3.072, 5.331, 9.835], [-7.698, 2.668, 9.838], [-1.486, 4.428, 10.388], [-0.037, 1.749, 10.393], [-3.079, 1.816, 10.413], [-4.647, 4.424, 10.415], [-7.699, 4.485, 10.413], [-6.129, 1.765, 10.439], [-1.054, 4.166, 12.666], [-0.438, 1.505, 12.696], [-7.68, 4.957, 12.707], [-5.046, 4.253, 12.737], [-3.038, 2.277, 12.77], [-5.776, 1.561, 12.775], [-3.017, 0.001, 13.102], [-7.778, 2.7, 13.286], [-4.494, 2.681, 14.85], [-2.558, 4.13, 15.089], [-0.07, 3.055, 15.225], [-6.601, 3.666, 15.256], [-4.777, 0.418, 15.282], [-7.538, 0.994, 15.243], [-0.376, 0.016, 15.806], [-2.272, 1.495, 15.789], [-4.358, 3.567, 17.132], [-6.275, 5.256, 17.164], [-8.402, 4.291, 17.71], [-6.628, 2.176, 17.704], [-1.898, 4.783, 17.724], [-0.094, 1.595, 17.87], [-2.277, 2.466, 18.065], [-4.209, 0.895, 18.197], [-6.115, 4.323, 19.376], [-7.909, 2.659, 19.716], [-0.84, 3.615, 20.036], [-8.455, 0.469, 20.48], [-3.715, 3.08, 19.935], [-1.955, 0.946, 20.109], [-4.113, 0.014, 20.517], [-5.927, 1.603, 20.763]]}, "structure_relaxed_in_r2scan": {"lattice_angstrom": [[0.0, 5.329, 0.0], [-9.23, 0.0, 0.0], [1.412, -2.093, 35.931]], "species": ["Si", "Pt", "Pt", "Si", "Pt", "Pt", "Pt", "Si", "Pt", "Pt", "Pt", "Pt", "Pt", "Si", "Si", "Si", "Si", "Si", "Si", "C", "C", "C", "C", "C", "C", "Si", "Si", "Si", "Si", "Si", "Si", "C", "C", "C", "C", "C", "C", "Si", "Si", "Si", "Si", "Si", "Si", "C", "C", "C", "C", "C", "C", "Si", "Si", "Si", "Si", "Si", "Si", "C", "C", "C", "C", "C", "C", "Si", "Si", "Si", "Si", "Si", "Si", "C", "C", "C", "C", "C", "C", "Si", "Si", "Si", "Si", "Si", "Si", "C", "C", "C", "C", "C", "C", "Si", "Si", "Si", "Si", "Si", "Si", "C", "C", "C", "C", "C", "C", "Si", "Si", "Si", "Si", "Si", "Si", "C", "C", "C", "C", "C", "C", "Si", "Si", "Si", "Si", "Si", "Si", "Pt", "Pt", "Pt", "Pt", "Pt", "Pt", "Si", "Si", "Si", "Pt", "Pt", "Pt", "Pt", "Pt", "Si", "Pt", "Pt", "Si", "Pt", "Pt", "Pt", "Pt", "Si", "Pt", "Pt", "Si", "Pt", "Pt", "Pt", "Pt", "Si", "Pt"], "cartesian_positions_angstrom": [[-3.672, 4.768, -14.04], [-8.45, 0.646, -14.088], [-1.454, 4.353, -13.453], [-0.662, 2.151, -13.087], [-2.944, 1.664, -13.337], [-5.673, 0.596, -13.436], [-5.276, 3.202, -13.207], [-7.337, 4.255, -12.963], [-3.424, 3.673, -11.224], [-8.835, 3.572, -11.294], [-1.589, 0.501, -11.163], [-7.829, 0.927, -11.16], [-4.574, 1.13, -11.025], [-0.259, 1.84, -9.749], [-4.915, 4.548, -9.729], [-1.518, 4.03, -9.732], [-7.283, 4.4, -9.708], [-2.854, 1.893, -9.725], [-6.267, 1.939, -9.753], [-1.534, 4.399, -7.874], [-4.621, 4.447, -7.87], [-0.018, 1.763, -7.876], [-7.677, 4.432, -7.862], [-3.066, 1.776, -7.858], [-6.176, 1.777, -7.871], [0.002, 5.31, -7.27], [-3.071, 5.316, -7.266], [-4.62, 2.662, -7.252], [-6.156, 0.004, -7.212], [-7.707, 2.658, -7.232], [-1.54, 2.647, -7.187], [-6.152, 5.33, -5.332], [-7.699, 2.658, -5.343], [-3.073, 5.322, -5.361], [-4.616, 2.66, -5.355], [0.0, -0.006, -5.363], [-1.538, 2.656, -5.319], [-7.696, 4.438, -4.717], [0.0, 1.766, -4.711], [-4.611, 4.437, -4.719], [-6.154, 1.777, -4.715], [-1.536, 4.439, -4.716], [-3.08, 1.767, -4.716], [-7.692, 4.441, -2.831], [0.0, 1.776, -2.831], [-4.615, 4.441, -2.831], [-6.153, 1.776, -2.831], [-1.538, 4.441, -2.831], [-3.077, 1.776, -2.831], [0.0, 3.553, -2.204], [-1.538, 0.888, -2.204], [-6.153, 3.553, -2.204], [-7.692, 0.888, -2.204], [-3.077, 3.553, -2.204], [-4.615, 0.888, -2.204], [0.0, 3.553, -0.317], [-1.538, 0.888, -0.317], [-6.153, 3.553, -0.317], [-7.692, 0.888, -0.317], [-3.077, 3.553, -0.317], [-4.615, 0.888, -0.317], [-6.153, 5.329, 0.314], [-7.692, 2.664, 0.314], [-3.077, 5.329, 0.314], [-4.615, 2.664, 0.314], [0.0, 0.0, 0.314], [-1.538, 2.664, 0.314], [-6.153, 5.329, 2.206], [-7.692, 2.664, 2.206], [-3.077, 5.329, 2.206], [-4.615, 2.664, 2.206], [0.0, 0.0, 2.206], [-1.538, 2.664, 2.206], [0.0, 3.553, 2.831], [-1.538, 0.888, 2.831], [-6.153, 3.553, 2.831], [-7.692, 0.888, 2.831], [-3.077, 3.553, 2.831], [-4.615, 0.888, 2.831], [-0.004, 3.556, 4.715], [-1.54, 0.891, 4.716], [-6.153, 3.554, 4.717], [-7.693, 0.887, 4.717], [-3.081, 3.55, 4.717], [-4.62, 0.888, 4.718], [-7.692, 4.437, 5.346], [0.001, 1.781, 5.343], [-4.614, 4.442, 5.352], [-6.16, 1.779, 5.35], [-1.547, 4.444, 5.344], [-3.082, 1.772, 5.348], [-9.229, 1.783, 7.226], [-1.552, 4.446, 7.228], [-7.693, 4.435, 7.23], [-3.087, 1.77, 7.235], [-6.164, 1.782, 7.239], [-4.615, 4.443, 7.242], [-9.234, 5.331, 7.836], [-1.547, 2.664, 7.842], [-4.623, 2.664, 7.868], [-6.158, 5.332, 7.86], [-3.084, 5.33, 7.901], [-7.698, 2.667, 7.899], [-9.234, 5.332, 9.702], [-1.553, 2.662, 9.715], [-4.628, 2.662, 9.752], [-6.162, 5.334, 9.738], [-3.083, 5.327, 9.843], [-7.706, 2.668, 9.84], [-1.499, 4.421, 10.384], [-0.047, 1.753, 10.378], [-3.087, 1.813, 10.421], [-4.66, 4.42, 10.424], [-7.707, 4.484, 10.41], [-6.14, 1.762, 10.442], [-1.072, 4.13, 12.664], [-0.487, 1.477, 12.657], [-7.713, 4.951, 12.704], [-5.067, 4.256, 12.759], [-3.07, 2.248, 12.779], [-5.84, 1.554, 12.79], [-3.018, -0.022, 13.099], [-7.841, 2.695, 13.256], [-4.576, 2.698, 14.831], [-2.601, 4.037, 15.084], [-0.103, 3.024, 15.21], [-6.664, 3.688, 15.284], [-4.783, 0.43, 15.248], [-7.528, 1.007, 15.294], [-0.345, -0.042, 15.816], [-2.235, 1.395, 15.692], [-4.39, 3.639, 17.119], [-6.265, 5.302, 17.173], [-8.36, 4.247, 17.743], [-6.574, 2.206, 17.833], [-1.877, 4.747, 17.703], [-0.013, 1.556, 17.79], [-2.183, 2.432, 17.978], [-4.12, 0.966, 18.092], [-5.973, 4.461, 19.38], [-7.891, 2.766, 19.812], [-0.821, 3.699, 20.048], [-8.322, 0.496, 20.344], [-3.621, 3.108, 19.845], [-1.835, 0.998, 20.072], [-3.973, 0.038, 20.496], [-5.812, 1.607, 20.641]]}}, {"contact_face": "(011)", "contact_strains_percent": [-1.6, -5.8], "area_angstrom2": 49.2, "formula": "C54Pt36Si73", "electron_barrier_eV": 1.6, "hole_barrier_eV": 1.31, "interface_energy_J_per_m2": 0.3, "rough_electron_barrier_at_the_opposite_face_eV": 0.93, "k_mesh": [6, 4, 1], "largest_force_eV_per_angstrom": 0.141, "relaxation_settled": true, "thickest_mixed_layer_angstrom": 2.0, "contact_atoms": 48, "contact_atoms_over_3.6_angstrom_from_the_semiconductors": 29, "structure_from_the_learned_potential": {"lattice_angstrom": [[0.0, 5.329, 0.0], [-9.23, 0.0, 0.0], [0.073, 0.55, 39.881]], "species": ["Si", "Si", "Pt", "Si", "Pt", "Pt", "Pt", "Si", "Pt", "Si", "Pt", "Pt", "Pt", "Pt", "Pt", "Si", "Si", "Si", "Si", "Si", "Si", "C", "C", "C", "C", "C", "C", "Si", "Si", "Si", "Si", "Si", "Si", "C", "C", "C", "C", "C", "C", "Si", "Si", "Si", "Si", "Si", "Si", "C", "C", "C", "C", "C", "C", "Si", "Si", "Si", "Si", "Si", "Si", "C", "C", "C", "C", "C", "C", "Si", "Si", "Si", "Si", "Si", "Si", "C", "C", "C", "C", "C", "C", "Si", "Si", "Si", "Si", "Si", "Si", "C", "C", "C", "C", "C", "C", "Si", "Si", "Si", "Si", "Si", "Si", "C", "C", "C", "C", "C", "C", "Si", "Si", "Si", "Si", "Si", "Si", "C", "C", "C", "C", "C", "C", "Si", "Si", "Si", "Si", "Si", "Si", "C", "C", "C", "C", "C", "C", "Si", "Si", "Si", "Si", "Si", "Si", "Pt", "Pt", "Pt", "Pt", "Pt", "Pt", "Si", "Si", "Si", "Si", "Pt", "Pt", "Pt", "Pt", "Pt", "Pt", "Pt", "Pt", "Si", "Si", "Pt", "Pt", "Pt", "Pt", "Pt", "Pt", "Pt", "Si", "Pt", "Si", "Pt", "Pt", "Pt", "Pt"], "cartesian_positions_angstrom": [[-3.574, 1.382, -17.803], [-8.387, 0.935, -17.635], [-1.591, 5.281, -17.404], [-5.477, 3.996, -15.831], [-7.418, 2.93, -16.604], [-3.218, 3.395, -16.016], [-4.457, 0.852, -15.658], [-2.074, 1.207, -15.412], [-7.376, 0.239, -15.507], [-9.308, 4.172, -15.785], [-1.137, 2.996, -13.97], [-0.255, 0.315, -13.667], [-7.554, 2.376, -13.737], [-4.854, 2.753, -13.653], [-3.164, 5.023, -13.56], [-4.806, 0.801, -12.305], [-8.856, 3.773, -12.302], [-6.274, 3.856, -12.232], [-3.018, 3.167, -12.204], [-1.86, 1.1, -12.195], [-7.508, 0.627, -12.24], [-9.208, 3.57, -10.441], [-4.635, 0.878, -10.4], [-1.574, 0.891, -10.356], [-3.088, 3.519, -10.361], [-6.157, 3.56, -10.372], [-7.69, 0.885, -10.38], [-1.541, 4.429, -9.792], [-9.237, 1.784, -9.807], [-4.614, 4.436, -9.752], [-6.161, 1.78, -9.76], [-3.11, 1.761, -9.715], [-7.686, 4.443, -9.719], [-1.531, 4.442, -7.896], [-9.239, 1.785, -7.909], [-4.615, 4.433, -7.868], [-6.157, 1.771, -7.876], [-3.088, 1.763, -7.848], [-7.699, 4.44, -7.85], [-1.544, 2.668, -7.249], [-0.006, 0.011, -7.243], [-3.076, 5.316, -7.234], [-6.152, -0.004, -7.231], [-7.698, 2.656, -7.243], [-4.623, 2.658, -7.23], [-6.162, 5.332, -5.342], [-7.701, 2.669, -5.354], [-3.081, 5.327, -5.346], [-4.622, 2.665, -5.346], [-0.012, 0.01, -5.352], [-1.541, 2.668, -5.358], [-7.705, 4.445, -4.718], [-0.007, 1.783, -4.716], [-4.62, 4.441, -4.714], [-6.162, 1.782, -4.715], [-1.543, 4.44, -4.716], [-3.078, 1.779, -4.718], [-7.692, 4.441, -2.831], [0.0, 1.776, -2.831], [-4.615, 4.441, -2.831], [-6.153, 1.776, -2.831], [-1.538, 4.441, -2.831], [-3.077, 1.776, -2.831], [0.0, 3.553, -2.204], [-1.538, 0.888, -2.204], [-6.153, 3.553, -2.204], [-7.692, 0.888, -2.204], [-3.077, 3.553, -2.204], [-4.615, 0.888, -2.204], [0.0, 3.553, -0.317], [-1.538, 0.888, -0.317], [-6.153, 3.553, -0.317], [-7.692, 0.888, -0.317], [-3.077, 3.553, -0.317], [-4.615, 0.888, -0.317], [-6.153, 5.329, 0.314], [-7.692, 2.664, 0.314], [-3.077, 5.329, 0.314], [-4.615, 2.664, 0.314], [0.0, 0.0, 0.314], [-1.538, 2.664, 0.314], [-6.153, 5.329, 2.206], [-7.692, 2.664, 2.206], [-3.077, 5.329, 2.206], [-4.615, 2.664, 2.206], [0.0, 0.0, 2.206], [-1.538, 2.664, 2.206], [0.0, 3.553, 2.831], [-1.538, 0.888, 2.831], [-6.153, 3.553, 2.831], [-7.692, 0.888, 2.831], [-3.077, 3.553, 2.831], [-4.615, 0.888, 2.831], [0.0, 3.555, 4.718], [-1.533, 0.883, 4.719], [-6.156, 3.552, 4.718], [-7.694, 0.888, 4.718], [-3.082, 3.553, 4.718], [-4.617, 0.895, 4.718], [-7.691, 4.442, 5.349], [-0.002, 1.779, 5.349], [-4.621, 4.447, 5.343], [-6.159, 1.774, 5.348], [-1.54, 4.434, 5.35], [-3.069, 1.776, 5.342], [-3.066, 1.779, 7.226], [-4.624, 4.449, 7.226], [-6.155, 1.765, 7.232], [-1.539, 4.426, 7.24], [-7.683, 4.441, 7.235], [-0.005, 1.777, 7.24], [-4.613, 2.663, 7.836], [-3.075, 5.329, 7.85], [-7.692, 2.663, 7.864], [-9.229, 5.325, 7.864], [-6.156, 5.328, 7.901], [-1.537, 2.659, 7.914], [-4.613, 2.659, 9.7], [-3.067, 5.329, 9.72], [-7.693, 2.667, 9.743], [-9.232, 5.333, 9.746], [-6.149, 0.003, 9.836], [-1.547, 2.667, 9.856], [-4.573, 4.412, 10.371], [-6.143, 1.824, 10.395], [-3.122, 1.752, 10.417], [-1.542, 4.484, 10.436], [-7.717, 4.432, 10.423], [-9.202, 1.759, 10.44], [-4.176, 4.233, 12.678], [-3.53, 1.525, 12.718], [-6.18, 2.337, 12.723], [-8.095, 4.235, 12.748], [-1.56, 4.937, 12.782], [-8.791, 1.574, 12.771], [-1.578, 2.654, 13.263], [-6.139, 0.077, 13.231], [-4.839, 3.018, 14.858], [-0.024, 0.165, 14.981], [-0.056, 3.125, 15.122], [-4.655, 0.086, 15.168], [-7.201, 1.251, 15.182], [-2.722, 2.152, 15.411], [-2.146, 4.739, 15.816], [-6.828, 3.92, 15.921], [-0.532, 1.315, 17.086], [-5.004, 2.005, 17.097], [-2.875, 0.733, 17.674], [-6.977, 2.985, 18.151], [-4.811, 4.623, 17.984], [0.088, 3.948, 17.827], [-7.291, 0.607, 17.893], [-2.571, 3.105, 18.17], [-1.459, 0.588, 19.625], [-5.971, 3.2, 20.334], [-4.081, 1.326, 19.865], [-6.116, 0.116, 19.837], [-8.518, 2.149, 19.912], [-1.129, 3.631, 19.968], [-8.243, 4.87, 20.873], [-3.288, 3.98, 20.981], [-5.89, 0.93, 22.028], [-0.829, 3.142, 22.379]]}, "structure_relaxed_in_r2scan": {"lattice_angstrom": [[0.0, 5.329, 0.0], [-9.23, 0.0, 0.0], [-0.113, 0.229, 39.926]], "species": ["Si", "Si", "Pt", "Si", "Pt", "Pt", "Pt", "Si", "Pt", "Si", "Pt", "Pt", "Pt", "Pt", "Pt", "Si", "Si", "Si", "Si", "Si", "Si", "C", "C", "C", "C", "C", "C", "Si", "Si", "Si", "Si", "Si", "Si", "C", "C", "C", "C", "C", "C", "Si", "Si", "Si", "Si", "Si", "Si", "C", "C", "C", "C", "C", "C", "Si", "Si", "Si", "Si", "Si", "Si", "C", "C", "C", "C", "C", "C", "Si", "Si", "Si", "Si", "Si", "Si", "C", "C", "C", "C", "C", "C", "Si", "Si", "Si", "Si", "Si", "Si", "C", "C", "C", "C", "C", "C", "Si", "Si", "Si", "Si", "Si", "Si", "C", "C", "C", "C", "C", "C", "Si", "Si", "Si", "Si", "Si", "Si", "C", "C", "C", "C", "C", "C", "Si", "Si", "Si", "Si", "Si", "Si", "C", "C", "C", "C", "C", "C", "Si", "Si", "Si", "Si", "Si", "Si", "Pt", "Pt", "Pt", "Pt", "Pt", "Pt", "Si", "Si", "Si", "Si", "Pt", "Pt", "Pt", "Pt", "Pt", "Pt", "Pt", "Pt", "Si", "Si", "Pt", "Pt", "Pt", "Pt", "Pt", "Pt", "Pt", "Si", "Pt", "Si", "Pt", "Pt", "Pt", "Pt"], "cartesian_positions_angstrom": [[-3.751, 1.713, -17.703], [-8.655, 1.04, -17.68], [-1.787, 5.439, -17.411], [-5.695, 3.997, -15.636], [-7.605, 3.033, -16.531], [-3.452, 3.461, -16.056], [-4.626, 0.822, -15.667], [-2.264, 1.306, -15.376], [-7.479, 0.357, -15.676], [-9.49, 4.35, -15.836], [-1.148, 3.013, -14.031], [-0.22, 0.318, -13.679], [-7.586, 2.366, -13.722], [-4.925, 2.829, -13.623], [-3.174, 5.012, -13.6], [-4.665, 0.896, -12.284], [-8.874, 3.769, -12.313], [-6.352, 3.872, -12.206], [-3.026, 3.158, -12.222], [-1.854, 1.081, -12.228], [-7.493, 0.621, -12.234], [-9.207, 3.576, -10.443], [-4.624, 0.888, -10.374], [-1.562, 0.885, -10.38], [-3.086, 3.519, -10.372], [-6.167, 3.576, -10.358], [-7.683, 0.899, -10.376], [-1.542, 4.431, -9.795], [-9.234, 1.786, -9.81], [-4.612, 4.439, -9.757], [-6.156, 1.794, -9.756], [-3.086, 1.764, -9.708], [-7.692, 4.462, -9.714], [-1.533, 4.442, -7.894], [-9.237, 1.794, -7.904], [-4.618, 4.441, -7.868], [-6.154, 1.792, -7.869], [-3.087, 1.767, -7.842], [-7.699, 4.449, -7.849], [-1.542, 2.67, -7.244], [-0.008, 0.017, -7.247], [-3.076, 5.318, -7.232], [-6.152, 0.013, -7.236], [-7.7, 2.668, -7.237], [-4.618, 2.669, -7.221], [-6.157, 5.336, -5.347], [-7.698, 2.667, -5.346], [-3.073, 5.326, -5.342], [-4.619, 2.672, -5.334], [-0.004, 0.007, -5.354], [-1.538, 2.668, -5.351], [-7.696, 4.446, -4.719], [-0.004, 1.779, -4.716], [-4.618, 4.448, -4.714], [-6.158, 1.782, -4.714], [-1.536, 4.442, -4.716], [-3.078, 1.778, -4.718], [-7.692, 4.441, -2.831], [0.0, 1.776, -2.831], [-4.615, 4.441, -2.831], [-6.153, 1.776, -2.831], [-1.538, 4.441, -2.831], [-3.077, 1.776, -2.831], [0.0, 3.553, -2.204], [-1.538, 0.888, -2.204], [-6.153, 3.553, -2.204], [-7.692, 0.888, -2.204], [-3.077, 3.553, -2.204], [-4.615, 0.888, -2.204], [0.0, 3.553, -0.317], [-1.538, 0.888, -0.317], [-6.153, 3.553, -0.317], [-7.692, 0.888, -0.317], [-3.077, 3.553, -0.317], [-4.615, 0.888, -0.317], [-6.153, 5.329, 0.314], [-7.692, 2.664, 0.314], [-3.077, 5.329, 0.314], [-4.615, 2.664, 0.314], [0.0, 0.0, 0.314], [-1.538, 2.664, 0.314], [-6.153, 5.329, 2.206], [-7.692, 2.664, 2.206], [-3.077, 5.329, 2.206], [-4.615, 2.664, 2.206], [0.0, 0.0, 2.206], [-1.538, 2.664, 2.206], [0.0, 3.553, 2.831], [-1.538, 0.888, 2.831], [-6.153, 3.553, 2.831], [-7.692, 0.888, 2.831], [-3.077, 3.553, 2.831], [-4.615, 0.888, 2.831], [0.003, 3.553, 4.716], [-1.536, 0.888, 4.715], [-6.155, 3.551, 4.715], [-7.697, 0.888, 4.716], [-3.077, 3.557, 4.715], [-4.613, 0.892, 4.715], [-7.689, 4.444, 5.351], [-0.004, 1.779, 5.354], [-4.62, 4.445, 5.344], [-6.157, 1.772, 5.344], [-1.535, 4.438, 5.347], [-3.07, 1.782, 5.344], [-3.072, 1.782, 7.225], [-4.618, 4.449, 7.227], [-6.153, 1.772, 7.227], [-1.536, 4.434, 7.231], [-7.689, 4.448, 7.238], [-0.009, 1.782, 7.243], [-4.614, 2.666, 7.843], [-3.07, 5.334, 7.846], [-7.691, 2.668, 7.852], [-9.234, 5.331, 7.863], [-6.153, 5.334, 7.892], [-1.543, 2.667, 7.904], [-4.618, 2.665, 9.711], [-3.063, 5.338, 9.715], [-7.692, 2.675, 9.731], [-9.234, 5.328, 9.745], [-6.152, 0.008, 9.829], [-1.538, 2.661, 9.846], [-4.574, 4.422, 10.362], [-6.148, 1.826, 10.404], [-3.119, 1.76, 10.416], [-1.543, 4.475, 10.427], [-7.717, 4.434, 10.42], [-9.196, 1.758, 10.425], [-4.153, 4.264, 12.656], [-3.494, 1.54, 12.732], [-6.15, 2.335, 12.738], [-8.072, 4.229, 12.74], [-1.537, 4.933, 12.772], [-8.773, 1.585, 12.749], [-1.546, 2.662, 13.246], [-6.113, 0.066, 13.194], [-4.71, 3.005, 14.834], [-0.078, 0.135, 14.953], [-0.031, 3.082, 15.152], [-4.624, 0.062, 15.184], [-7.228, 1.139, 15.122], [-2.651, 2.107, 15.454], [-2.131, 4.69, 15.839], [-6.758, 3.802, 15.81], [-0.452, 1.235, 17.134], [-4.966, 1.993, 17.1], [-2.832, 0.697, 17.704], [-7.086, 2.824, 17.958], [-4.715, 4.634, 17.961], [0.079, 3.888, 17.872], [-7.198, 0.457, 17.812], [-2.552, 2.987, 18.206], [-1.435, 0.39, 19.626], [-5.897, 3.097, 19.97], [-4.056, 1.062, 20.048], [-6.191, 0.041, 19.888], [-8.46, 1.957, 19.901], [-1.068, 3.441, 20.026], [-8.243, 4.633, 20.987], [-3.331, 3.762, 20.813], [-6.234, 1.28, 21.916], [-1.174, 2.988, 22.443]]}}], "notes_on_the_results": {"notes": ["in 1 of its 2 cells the two crystals have mixed, so the interface isn't abrupt: the barrier there is that of the mixed layer found, and not of the contact's own crystal and face, and the interface energy includes the heat of that reaction, as far as this thin cell and short search let it go", "the search could add or remove atoms at the chemical potentials given, as if from a reservoir, and the interface energy includes what that gained; had the two crystals been their only source, with pure elements left over, the same cells would give 0.71 J/m², or less if those elements reacted in turn"]}, "run_times": ["structure search with the learned potential PET-MAD, 2 runs (147 to 163 atoms): 600 to 811 s each on 16 vCPUs (AMD EPYC, Intel Xeon).", "r²SCAN relaxation in our DFT code, 2 runs (147 to 163 atoms): 508 to 528 s each on 16 vCPUs (AMD EPYC).", "r²SCAN single point in our DFT code (147 atoms): 670 s on 16 vCPUs (AMD EPYC).", "r²SCAN single point in our DFT code (163 atoms): 246 s on 16 vCPUs (AMD EPYC)."]}